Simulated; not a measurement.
{"formula": "Mg2Ag9Ga", "space_group": "P4/mmm", "property": "orbital make-up of the electronic states", "method": {"name": "r²SCAN, with Löwdin's projections of the states", "program": "our DFT code", "known_error": "In our tests on 61 crystals, our DFT code and VASP agreed within 0.05 eV on a centre and 1 point on a share nine times in ten, but another choice of orbitals often changes a share by 10 to 60% of itself, and typically moves a centre by 0.1 eV, or by 0.3 for an early metal's d and 0.7 for a metal's p."}, "notes": ["Our DFT code projects the states on free atoms' orbitals, made orthogonal by Löwdin's method, and our own script averages over energy, so counts and shares are approximate.", "A shell's centre is the mean energy of the middle 80% of its filled states, over all its element's atoms, and its marks are the means around their 10% and 90% points. Its count includes its share of the bonds, so a formally empty shell has one too.", "Energies are from the Fermi level, and states are counted down to −12 eV, or −17 for Ga 4s and Ga 4p. A shell may have gaps between its marks, so its centre is a mean and needn't be a level. Weight in a distant band can pull a mark far out, and the centre too.", "Densities of states are of both spins, and are converged to about 5%, except beside narrow peaks and in dips. Those at the Fermi level are averaged over about 0.1 eV, so beside a steep edge they take in its tail."], "caution": "Some of these results are doubtful; see the notes after them.", "structure": {"cell": {"a": 4.136, "c": 12.123}, "sites": [["Mg", "2g", 0, 0, 0.3326], ["Ag", "1c", 0.5, 0.5, 0], ["Ag", "2e", 0, 0.5, 0.5], ["Ag", "2h", 0.5, 0.5, 0.3319], ["Ag", "4i", 0, 0.5, 0.1639], ["Ga", "1a", 0, 0, 0]], "relaxed_in": "r²SCAN", "starting_structure": "a calculated one from the Alexandria database"}, "values": {"filled_shells": {"Ag 4d": {"electrons_per_atom": 9.9, "centre_eV": -5.07, "lower_mark_eV": -6.2, "upper_mark_eV": -3.8}, "Ga 4s": {"electrons_per_atom": 1.5, "centre_eV": -6.27, "lower_mark_eV": -8.8, "upper_mark_eV": -1.5}, "Ga 4p": {"electrons_per_atom": 2.7, "centre_eV": -3.2, "lower_mark_eV": -6.4, "upper_mark_eV": -0.4}}, "states_at_the_fermi_level_per_eV_per_atom": 0.26, "mean_states_per_eV_per_atom_in_ranges_from_the_fermi_level": {"−1.5 to 0 eV": 0.28, "−0.3 to 0 eV": 0.31, "0 to 0.3 eV": 0.26, "0 to 1.5 eV": 0.25}, "shares_at_the_fermi_level_percent": {"Ga 4p": 20, "Ag 4d": 12, "Ga 4s": 3, "the rest": 66}, "states_at_the_fermi_level_per_eV_per_atom_of_its_element": {"Ag 4d": 0.04, "Ga 4s": 0.085, "Ga 4p": 0.61}}, "ground_state": {"method": "r²SCAN", "program": "our DFT code", "energy_above_hull_meV_per_atom": 14, "magnetic_order": "none"}, "notes_on_the_results": {"notes": ["Within 1.5 eV of the Fermi level the density of states, per eV and atom and averaged over about 0.1 eV, is highest (0.32) at −0.45 eV. Within 1.5 eV of the Fermi level it is lowest (0.17) at −1.40 eV.", "The rest of the states lies in shells that aren't named, such as most elements' outer s, or in no orbital, as between the atoms. At the Fermi level it is so large that the named shells are a poor description. Most metals' empty p shells aren't projected on, so their neighbours' counts and shares take in part of that weight."]}, "run_times": {"this_property": ["Our DFT code, r²SCAN single point with density of states (12 atoms, 243 k-points, 1,536-point k-mesh for the density of states): 23 s on 16 vCPUs (AMD EPYC)."]}}